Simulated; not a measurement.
{"formula": "InZr3F15", "space_group": "R-3c", "property": "elastic stiffness", "method": {"name": "r²SCAN, from the stresses under strains of about 1% with the atoms relaxed, at 0 K", "program": "dft", "known_error": "In our tests of r²SCAN on semiconductors and insulators without moments, the bulk modulus was typically 6% from the measured one (167 crystals), and the shear modulus 4%, mostly too high (57)."}, "notes": ["The constants are the independent ones, in Voigt's notation, with x along a and y in the plane of a and b.", "The first three moduli are a polycrystal's, as Hill's means of Reuss's and Voigt's bounds, and they give the sound speeds and the Debye temperature. The hydrostatic bulk modulus is a single crystal's, in the limit of zero pressure. The minimum conductivity is Cahill's estimate of what vibrations alone would carry in the same solid fully disordered, at high temperature, and isn't the crystal's.", "An elastically stable crystal can still have unstable vibrations.", "The remaining notes are on the crystal's structure and ground state.", "The gap of a halide in r²SCAN is typically 25 to 35% too narrow, by our tests."], "caution": "Some of these results are doubtful; see the notes after them.", "values": {"bulk_modulus_GPa": 99.6, "shear_modulus_GPa": 50.9, "young_modulus_GPa": 130, "poisson_ratio": 0.28, "elastically_stable": true, "elastic_constants_GPa": {"C11": 150, "C12": 55.7, "C13": 76.7, "C33": 191, "C44": 88.5, "C14": 41.5}, "density_g_per_cm3": 4.73, "hydrostatic_bulk_modulus_GPa": 98.1, "bulk_modulus_bounds_GPa": [98.1, 101], "shear_modulus_bounds_GPa": [38.0, 63.7], "universal_anisotropy_index": 3.4, "bulk_over_shear_modulus": 1.96, "young_moduli_along_x_y_z_GPa": [80.5, 80.5, 134], "linear_compressibilities_along_x_y_z_per_TPa": [4.14, 4.14, 1.91], "longitudinal_sound_speed_km_per_s": 5.95, "transverse_sound_speed_km_per_s": 3.28, "mean_sound_speed_km_per_s": 3.65, "debye_temperature_K": 469, "minimum_lattice_thermal_conductivity_W_per_m_K": 1.3}, "structure": {"cell": {"a": 12.125, "c": 11.135}, "sites": [["In", "6a", 0, 0, 0.25], ["Zr", "18e", 0.4304, 0, 0.25], ["F", "18e", 0.7119, 0, 0.25], ["F", "36f", 0.0513, 0.4753, 0.6236], ["F", "36f", 0.0761, 0.1593, 0.1393]], "relaxed_in": "r²SCAN", "starting_structure": "a calculated one from the Materials Project"}, "ground_state": {"method": "r²SCAN", "program": "dft", "energy_above_hull_meV_per_atom": 0, "magnetic_order": "none"}, "notes_on_the_results": {"notes": ["The crystal is so anisotropic that its polycrystal's shear modulus, and what follows from that, is only a rough guide."]}, "run_times": {"this_property": ["r²SCAN relaxation in a fixed cell for the elastic constants, 5 runs (38 atoms, 54 k-points): from 7 s (1 step) to 35 s (6 steps) on 16 vCPUs, summing to 1.9 min."]}}